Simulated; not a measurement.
{"material": "Im-3m Fe(110) on Pm-3n W(110)", "family": "joints between two conductors", "design": {"substrate": "W Pm-3n", "film": "Fe", "fit": 1}, "method": "One abrupt interface between two stoichiometric slabs in vacuum, at 0 K, with the film strained to the substrate. Indices are on the axes of each space group's standard setting. Each crystal was relaxed beforehand in r²SCAN+rVV10 in VASP. The learned potential PET-MAD ranked its faces and endings, and with D3 chose the arrangement, and but for magnetic metals and some other magnets set the film's thinning and inner displacements and each slab's far face, which DFT holds as they are. r²SCAN+rVV10 in our DFT code (PAW, 480 eV, dipole correction) relaxed up to 6 Å on each side of the interface, and the same atoms of each slab alone, for up to three pairs of endings. The values are those of the pair with the highest work of separation less the cost of its two cuts, which is the potential's less what the bare slabs gain in DFT.", "check_against_measurements": {"summary": "The works were compared with published values for 30 pairs. The 6 pairs of solid elements, whose values rest on estimated surface energies, were 0.27 J/m² off (root mean square), but the 24 of a metal on a carbide, nitride or boride, mostly measured as liquid drops and then raised by 28% (the median by which the solid metals' calculated surface energies exceed their liquids' measured surface tensions), were 1.3 J/m² too high on average, and their differences hardly beat predicting none (1.15 against 1.26 J/m²). The work functions of 41 faces, nearly all of elements, were 0.31 eV off, and 0.11 eV too low on average. Works between other compounds, and the distance, are unchecked. About a fifth of the library was added after this comparison: most of its magnets, ordered alloys and semimetals, every crystal of over 24 atoms, and those with Pr, Nd or a noble gas.", "properties": {"work of separation": {"bar": "missed, with an error in a change of 1.18 J/m², against a bar of 0.45 and 1.44 for predicting no change", "least_change_taken_as_resolved": "1.45 J/m²"}, "contact potential": {"bar": "missed, with an error in a change of 0.41 eV, against a bar of 0.30 and 0.82 for predicting no change", "least_change_taken_as_resolved": "0.45 eV"}}}, "warnings": ["Nothing tests how far the two crystals would react in time, or whether this interface could be grown. Other faces, endings or oxygen contents can give very different values."], "substrate": {"formula": "W", "space_group": "Pm-3n", "lattice_lengths_A": [5.037, 5.037, 5.037], "face": "(110)", "cells_in_the_ending": 1, "outer_planes_before_relaxing": "W₂, W₂ at 0.9 Å, W₂ at 1.8 Å, W₂ at 2.7 Å", "bare_work_function_eV": 4.72}, "film": {"formula": "Fe", "space_group": "Im-3m", "lattice_lengths_A": [2.855, 2.855, 2.855], "face": "(110)", "cells_in_the_ending": 1, "outer_planes_before_relaxing": "Fe, Fe at 2.0 Å", "note": "The lattice lengths are the unstrained crystal's, and the bare levels the strained film's.", "bare_work_function_eV": 4.86}, "fit": "6 cells of Fe(110) on 1 of W(110), with [1-1-1] along [001], in 35.9 Å² and 68 atoms; the film is strained by +1.9% and +1.9% in the plane and −2.1% along its normal", "values": {"work_of_separation_J_per_m2": 4.94, "shortest_distance_across_A": 2.38, "contact_potential_eV": 0.14}, "standard_errors": {}, "definitions": {"work_of_separation_J_per_m2": "The energy to part the interface into two relaxed slabs, with the film still strained.", "shortest_distance_across_A": "The shortest distance between an atom of the substrate and one of the film.", "contact_potential_eV": "The film's work function less the substrate's, on the bare faces that join."}, "search": ["the learned potential PET-MAD, with D3's dispersion, relaxed 32 placings of 2 pairs of endings, and has a work of separation of 5.94 J/m² for this one", "W ends, before relaxing and in one cell of its face, in W₂, W₂ at 0.9 Å, W₂ at 1.8 Å, W₂ at 2.7 Å", "the potential has no spin, and was given Cr in place of Fe", "in the search, ferromagnetic Fe kept its bulk's structure throughout"], "other_endings": ["in the same DFT with W ending in W, W₂ at 0.9 Å, W₂ at 1.8 Å, W₂ at 2.7 Å (the cut goes through a plane of W₂, and leaves it partly filled, with W), which ranks 0.62 J/m² behind: contact potential +0.72 eV and work of separation 4.51 J/m², with a bare work function of 4.14 eV for W and Fe–W nearest across (its joined cell's furthest atom, of W, moved 1.27 Å; less sure, for a rearranged joined cell)"], "bonding": "shortest distance across 2.38 Å (Fe–W, the film's atom first); contacts within 1.17 times their covalent radii and 0.7 Å of both atoms' shortest: Fe–W 39.0 per nm² at 2.38–3.36 Å", "structure": {"cell_A": [[5.037, 0.0, 0.0], [0.0, 7.123, 0.0], [0.0, 0.0, 38.4]], "symbols": "W W W W W W W W W W W W W W W W W W W W W W W W W W W W W W W W Fe Fe Fe Fe Fe Fe Fe Fe Fe Fe Fe Fe Fe Fe Fe Fe Fe Fe Fe Fe Fe Fe Fe Fe Fe Fe Fe Fe Fe Fe Fe Fe Fe Fe Fe Fe", "substrate_atoms": 32, "positions_from_the_learned_potential_A": [[1.27, 1.78, 6.81], [3.79, 1.78, 6.81], [2.52, 4.52, 7.5], [0.0, 6.16, 7.5], [0.0, 3.6, 8.29], [2.52, 7.08, 8.29], [2.52, 2.71, 9.27], [0.0, 0.85, 9.27], [1.26, 5.34, 10.14], [3.78, 5.34, 10.15], [2.52, 0.88, 11.02], [5.04, 2.68, 11.02], [0.0, 0.0, 11.92], [2.52, 3.56, 11.92], [2.52, 6.23, 12.81], [0.0, 4.45, 12.81], [1.26, 1.78, 13.7], [3.78, 1.78, 13.7], [2.52, 4.45, 14.59], [0.0, 6.23, 14.59], [5.03, 3.56, 15.47], [2.52, 0.01, 15.47], [2.51, 2.69, 16.41], [0.0, 0.87, 16.41], [1.26, 5.34, 17.2], [3.78, 5.34, 17.24], [2.54, 0.85, 18.1], [5.01, 2.71, 18.11], [0.04, 0.3, 19.3], [2.48, 3.26, 19.3], [2.54, 5.9, 19.63], [5.0, 4.78, 19.64], [0.82, 0.56, 31.59], [1.66, 6.49, 29.61], [0.82, 0.56, 27.63], [1.66, 6.49, 25.65], [0.82, 0.56, 23.68], [1.66, 6.49, 21.7], [1.66, 2.93, 31.59], [2.5, 1.74, 29.61], [1.66, 2.93, 27.63], [2.5, 1.74, 25.65], [1.66, 2.93, 23.68], [2.5, 1.74, 21.7], [2.5, 5.31, 31.59], [3.34, 4.12, 29.61], [2.5, 5.31, 27.63], [3.34, 4.12, 25.65], [2.5, 5.31, 23.68], [3.34, 4.12, 21.7], [3.34, 0.56, 31.59], [4.18, 6.49, 29.61], [3.34, 0.56, 27.63], [4.18, 6.49, 25.65], [3.34, 0.56, 23.68], [4.18, 6.49, 21.7], [4.18, 2.93, 31.59], [5.02, 1.74, 29.61], [4.18, 2.93, 27.63], [5.02, 1.74, 25.65], [4.18, 2.93, 23.68], [5.02, 1.74, 21.7], [5.02, 5.31, 31.59], [0.82, 4.12, 29.61], [5.02, 5.31, 27.63], [0.82, 4.12, 25.65], [5.02, 5.31, 23.68], [0.82, 4.12, 21.7]], "relaxed_positions_A": [[1.27, 1.78, 6.81], [3.79, 1.78, 6.81], [2.52, 4.52, 7.5], [0.0, 6.16, 7.5], [0.0, 3.6, 8.29], [2.52, 7.08, 8.29], [2.52, 2.71, 9.27], [0.0, 0.85, 9.27], [1.26, 5.34, 10.14], [3.78, 5.34, 10.15], [2.52, 0.88, 11.02], [5.04, 2.68, 11.02], [0.0, 0.0, 11.92], [2.52, 3.56, 11.92], [2.52, 6.23, 12.81], [0.0, 4.45, 12.81], [1.26, 1.78, 13.7], [3.78, 1.78, 13.7], [2.52, 4.45, 14.59], [0.0, 6.23, 14.59], [5.04, 3.55, 15.49], [2.52, 0.01, 15.49], [2.52, 2.7, 16.42], [-0.0, 0.86, 16.42], [1.26, 5.34, 17.25], [3.78, 5.34, 17.26], [2.52, 0.88, 18.14], [5.03, 2.68, 18.14], [0.02, 0.18, 19.24], [2.5, 3.38, 19.24], [2.54, 5.97, 19.73], [5.01, 4.72, 19.73], [0.82, 0.56, 31.56], [1.66, 6.5, 29.59], [0.82, 0.56, 27.61], [1.64, 6.5, 25.63], [0.75, 0.6, 23.65], [1.49, 6.53, 21.79], [1.66, 2.93, 31.56], [2.5, 1.75, 29.59], [1.66, 2.93, 27.61], [2.5, 1.74, 25.63], [1.74, 2.89, 23.64], [2.51, 1.67, 21.36], [2.5, 5.31, 31.56], [3.34, 4.12, 29.59], [2.5, 5.31, 27.61], [3.36, 4.11, 25.63], [2.51, 5.31, 23.69], [3.42, 4.09, 21.68], [3.34, 0.56, 31.56], [4.18, 6.5, 29.59], [3.34, 0.56, 27.61], [4.16, 6.51, 25.63], [3.28, 0.6, 23.61], [4.11, 6.53, 21.7], [4.18, 2.93, 31.56], [5.02, 1.75, 29.59], [4.18, 2.93, 27.61], [5.02, 1.75, 25.63], [4.24, 2.9, 23.61], [5.0, 1.83, 21.39], [5.02, 5.31, 31.56], [0.82, 4.12, 29.59], [5.02, 5.31, 27.61], [0.84, 4.12, 25.63], [5.01, 5.3, 23.69], [1.0, 4.09, 21.78]], "largest_force_eV_per_A": 0.023}, "run_times": ["structure search with the learned potential PET-MAD and D3 (68 atoms): 147 s on 16 vCPUs (AMD EPYC).", "r²SCAN+rVV10 relaxation of a slab in our DFT code, 5 runs (32 to 68 atoms): 39 to 3,607 s each on 16 vCPUs (AMD EPYC, Intel Xeon).", "r²SCAN+rVV10 single point of a slab in our DFT code, 5 runs (32 to 68 atoms): 31 to 1,163 s each on 16 vCPUs (AMD EPYC, Intel Xeon)."]}